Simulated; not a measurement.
{"formula": "Mn3Zn22", "space_group": "C2/m", "property": "electric field gradients and quadrupole couplings", "method": {"name": "r²SCAN", "program": "dft", "known_error": "In our tests on 74 crystals, none a known magnet or with a U, 83 quadrupole couplings lay typically 10% from the measured ones, but small ones can be far off, and in four salts with nearly degenerate d orbitals Fe's Mössbauer splittings were mostly 1.6 to 3 times too large."}, "notes": ["The gradients are for atoms at rest. Vzz is the tensor's principal value of largest size. A coupling is the size of eQVzz/h, for the isotope's tabulated quadrupole moment Q (Stone, IAEA, INDC(NDS)-0833, 2021). A site's number counts its element's sites in the structure's order.", "The gradients are those of the magnetic state, whose order, uneven filling of the orbitals or slight distortion can give a site a gradient or an asymmetry that the structure's symmetry forbids. Where it makes a site's atoms differ, the largest is given. An NQR line leaves out the hyperfine field of that order, which would split it.", "The remaining notes are on the crystal's structure and ground state.", "r²SCAN can give a metal moments that are too large, or that the real one lacks, and can choose the wrong order."], "caution": "Some of these results are doubtful; see the notes after them.", "structure": {"cell": {"a": 13.317, "b": 7.51, "c": 7.708, "beta": 110.4}, "sites": [["Mn", "2a", 0, 0, 0], ["Mn", "4i", 0.3476, 0, 0.5601], ["Zn", "4h", 0, 0.3166, 0.5], ["Zn", "4i", 0.0221, 0, 0.6756], ["Zn", "4i", 0.1718, 0, 0.2856], ["Zn", "4i", 0.316, 0, 0.8792], ["Zn", "4i", 0.3555, 0, 0.2257], ["Zn", "8j", 0.0417, 0.2943, 0.1855], ["Zn", "8j", 0.1593, 0.1802, 0.9712], ["Zn", "8j", 0.1905, 0.1867, 0.601]], "relaxed_in": "r²SCAN", "starting_structure": "a guess, made by putting other elements into another crystal's structure, and relaxing or resizing it with learned potentials"}, "values": {"sites": {"Mn1": {"Vzz_1e21_V_per_m2": 1.09, "asymmetry": 0.4, "Vzz_axis": "at 83° to its shortest bond (to Zn)", "isotope": "55Mn", "quadrupole_coupling_size_MHz": 8.73, "highest_NQR_line_MHz": 2.54}, "Mn2": {"Vzz_1e21_V_per_m2": -2.25, "asymmetry": 0.44, "Vzz_axis": "at 38° to its shortest bond (to Zn)", "isotope": "55Mn", "quadrupole_coupling_size_MHz": 18.0, "highest_NQR_line_MHz": 5.21}, "Zn1": {"Vzz_1e21_V_per_m2": -5.26, "asymmetry": 0.59, "isotope": "67Zn", "quadrupole_coupling_size_MHz": 15.5, "highest_NQR_line_MHz": 4.4}, "Zn2": {"Vzz_1e21_V_per_m2": -5.73, "asymmetry": 0.38, "isotope": "67Zn", "quadrupole_coupling_size_MHz": 16.9, "highest_NQR_line_MHz": 4.94}, "Zn3": {"Vzz_1e21_V_per_m2": -7.05, "asymmetry": 0.47, "isotope": "67Zn", "quadrupole_coupling_size_MHz": 20.8, "highest_NQR_line_MHz": 5.99}, "Zn4": {"Vzz_1e21_V_per_m2": -4.24, "asymmetry": 0.63, "isotope": "67Zn", "quadrupole_coupling_size_MHz": 12.5, "highest_NQR_line_MHz": 3.52}, "Zn5": {"Vzz_1e21_V_per_m2": -5.64, "asymmetry": 0.09, "isotope": "67Zn", "quadrupole_coupling_size_MHz": 16.6, "highest_NQR_line_MHz": 4.98}, "Zn6": {"Vzz_1e21_V_per_m2": -7.14, "asymmetry": 0.53, "isotope": "67Zn", "quadrupole_coupling_size_MHz": 21.1, "highest_NQR_line_MHz": 6.02}, "Zn7": {"Vzz_1e21_V_per_m2": -5.78, "asymmetry": 0.57, "isotope": "67Zn", "quadrupole_coupling_size_MHz": 17.1, "highest_NQR_line_MHz": 4.84}, "Zn8": {"Vzz_1e21_V_per_m2": -4.84, "asymmetry": 0.73, "isotope": "67Zn", "quadrupole_coupling_size_MHz": 14.3, "highest_NQR_line_MHz": 3.94}}}, "ground_state": {"method": "r²SCAN", "program": "dft", "energy_above_hull_meV_per_atom": 21, "magnetic_order": "ferrimagnetic"}, "notes_on_the_results": {"notes": ["At Mn1, a coarser mesh of k-points changes the gradient by 8%.", "By Löwdin's projections, Mn1's d orbitals hold 6.15 electrons, and dxy + dx²−y² − (dxz + dyz)/2 − dz² is +0.04, with z along the axis of Vzz; Mn2's d orbitals hold 5.99 electrons, and dxy + dx²−y² − (dxz + dyz)/2 − dz² is −0.11, with z along the axis of Vzz. These counts move charge from anions to cations, so they compare only between sites with like neighbours, and to about 0.03 electron. A positive imbalance makes Vzz more positive, but uneven p orbitals, which aren't counted, often outweigh it.", "At Zn1, Zn2, Zn3, Zn4, Zn5, Zn6, Zn7 and Zn8, a coarser mesh of k-points may change the gradient by up to a quarter, or by 0.04 × 10²¹ V/m² where it is small."]}, "run_times": {"this_property": ["r²SCAN single point with electric field gradients, 2 runs (25 atoms, spin-polarised): 1.9 min (294 k-points) and 3.0 min (180 k-points) on 16 vCPUs (Intel Xeon).", "r²SCAN single point (25 atoms, 245 k-points, spin-polarised): 4.5 min on 16 vCPUs (Intel Xeon).", "Together these used 2.5 vCPU-hours."]}}